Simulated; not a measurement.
{"formula": "Bi3(TeO6)(BO3)", "space_group": "P6_3", "property": "relaxed structure and ground state", "method": {"name": "rVV10", "program": "VASP 6.6.1", "in_general": "The crystal is relaxed with density functional theory in VASP, a plane-wave PAW code, using rVV10, a nonlocal van der Waals functional, with spin. DFT starts from a learned potential's guess (PET-MAD or PET-OMat) where that lies near the starting structure, and from the starting structure too where the guess goes far. A few collinear magnetic orders are tried wherever a moment survives, and the relaxation keeps the starting symmetry unless such an order lowers it. All this is at 0 K, for perfectly ordered crystals, without zero-point energy, spin–orbit coupling or a Hubbard U. VASP gives the energies, forces and stresses, and our own optimiser moves the atoms and the cell, with the stress corrected for the finite cutoff.", "caveats": ["Spin–orbit coupling, which is left out, may narrow this gap. In our tests on 266 insulators with bismuth, pooled over methods from PBE and r²SCAN to hybrids and G₀W₀, it took 0.45 eV off the gap in the median, and up to 1.7."]}, "structure": {"cell": {"a": 8.945, "c": 5.831}, "sites": [["Bi", "6c", 0.055, 0.3488, 0], ["B", "2a", 0, 0, 0.1899], ["Te", "2b", "1/3", "2/3", 0.5307], ["O", "6c", 0.0769, 0.1782, 0.6831], ["O", "6c", 0.1258, 0.5876, 0.7283], ["O", "6c", 0.213, 0.7525, 0.3371]], "relaxed_in": "rVV10", "starting_structure": "a measured one from the Crystallography Open Database", "before_relaxation": {"space_group": "P6_3", "cell": {"a": 8.751, "c": 5.898}, "sites": [["Bi", "6c", 0.0479, 0.3462, 0], ["B", "2a", 0, 0, 0.1819], ["Te", "2b", "1/3", "2/3", 0.5256], ["O", "6c", 0.0804, 0.1813, 0.6736], ["O", "6c", 0.126, 0.5853, 0.7111], ["O", "6c", 0.2135, 0.7536, 0.339]]}}, "values": {"volume_Å3_per_atom": 14.43, "density_g_per_cm3": 7.47, "formation_energy_eV_per_atom": -1.585, "band_gap_eV": 2.43, "least_direct_gap_eV": 2.61, "magnetic_order": "none"}, "measured": ["Measured at an unlisted temperature: a = 8.751 Å and c = 5.898 Å (Xia et al., Journal of the American Chemical Society, 2016; COD 4125285). The relaxed volume is 3.3% larger. In the measured cell, the relaxed fractional coordinates put every atom within 0.07 Å of its measured place."], "notes_on_the_results": {"notes": ["Relaxed Bi₃(TeO₆)(BO₃): space group P6_3, 28 atoms in the primitive cell, 14.43 Å³ per atom, 7.47 g/cm³", "Neighbours: Bi has 6 O (1 at 2.30, 2 at 2.37 and 3 at 2.47 Å). B has 3 O at 1.39 Å. Te has 6 O (3 at 1.96 and 3 at 1.99 Å) [TeO₆ octahedron, angles 83 to 98°]. O1 has 1 B at 1.39 Å and 2 Bi at 2.37 and 2.47 Å. O2 has 1 Te at 1.99 Å and 2 Bi at 2.37 and 2.47 Å. O3 has 1 Te at 1.96 Å and 2 Bi at 2.30 and 2.47 Å.", "Formation energy: −1.585 eV per atom, from rhombohedral Bi (space group R-3m), α-rhombohedral B (space group R-3m), trigonal Te (space group P3_121) and O₂ molecules.", "Magnetism: no moments survive from a start with parallel spins.", "Band gap (rVV10): 2.43 eV, indirect, from a point near k = (0, 0, 0.15) to a point near k = (0, 0, 0.4). At their nearest, the two edges' k-points lie 0.27 Å⁻¹ apart. The least direct gap is 2.61 eV, at a point near k = (0, 0, 0.29). Spin–orbit coupling, which is left out, may narrow this gap. In our tests on 266 insulators with bismuth, pooled over methods from PBE and r²SCAN to hybrids and G₀W₀, it took 0.45 eV off the gap in the median, and up to 1.7. Here k is in the reciprocal axes of the conventional cell."]}, "run_times": {"this_calculation": ["VASP, rVV10 single point, 2 runs (28 atoms): 74 s (12 k-points, spin-polarised, light settings) and 2.2 min (80 k-points) on 32 vCPUs.", "The learned potential PET-OMat, finite-difference Hessian to precondition DFT's relaxation (28 atoms): 18 s on 4 vCPUs (AMD EPYC).", "VASP, rVV10 relaxation (28 atoms, 12 k-points, 4 steps): 2.7 min on 32 vCPUs (AMD EPYC).", "VASP, rVV10 single point with band energies (28 atoms, 36 k-points, bands at 72 k-points): 5.0 min on 32 vCPUs (AMD EPYC).", "Together these used 6.0 vCPU-hours."]}}